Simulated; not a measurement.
{"formula": "NiIrB", "space_group": "Fdd2", "property": "relaxed structure and formation energy", "method": {"name": "r²SCAN", "program": "dft", "known_error": "On magnetic metals in our tests, it missed measured formation enthalpies by 0.08 eV per atom and volumes by 2% on average. Its competing phases and elements may have used any of our builds. Put on one zero, their energies agreed within 0.13 meV per atom in nine of ten, but about one magnetic run in fifty ended in another state."}, "notes": ["A learned potential took the relaxation's first steps, and DFT finished it. No distortion of lower symmetry was looked for, except any that an order of spins or orbitals brings, so the crystal may be unstable against one.", "The values with spin–orbit coupling rest on a further run, with no atom moved and the spins started along c. All the others leave it out.", "The hull is built from a list of measured and predicted phases of these elements, in the same method. Most of those were relaxed by a learned potential and then loosely by DFT, which in a few left the potential's cell as it was.", "In our tests the cohesive energies of 22 transition metals missed by 0.4 eV per atom on average, and a compound carries its elements' errors in proportion.", "The states at the Fermi level are averaged over about 0.1 eV.", "The formation energy is relative to ferromagnetic fcc Ni, fcc Ir and α-rhombohedral B.", "Our list of phases has no other structure of this formula, so none was compared."], "caution": "Some of these results are doubtful; see the notes after them.", "values": {"formation_energy_eV_per_atom": -0.221, "energy_above_hull_meV_per_atom": 24, "cohesive_energy_eV_per_atom": 6.21, "band_gap_eV": 0.0, "states_at_fermi_level_per_eV_per_atom": 0.57, "unenhanced_sommerfeld_coefficient_mJ_per_K2_per_mol_of_atoms": 1.35, "density_g_per_cm3": 13.02, "volume_Å3_per_atom": 11.13, "magnetic_order": "ferromagnetic", "kind_of_order_is_decided_in_this_method": false, "net_moment_μB_per_formula_unit": 0.35, "formation_energy_with_spin_orbit_eV_per_atom": -0.212, "band_gap_with_spin_orbit_eV": 0.0, "states_at_fermi_level_with_spin_orbit_per_eV_per_atom": 0.59, "dimensions_of_bonding": 3, "is_polar": true, "nearest_neighbours_Å": {"Ir–B": 2.04, "Ni–B": 2.07}, "neighbours": {"Ni": "3 B (1 at 2.07, 1 at 2.17 and 1 at 2.35 Å), 3 Ni (1 at 2.56 and 2 at 2.67 Å) and 5 Ir at 2.63 to 2.82 Å", "Ir": "4 B at 2.04 to 2.20 Å, 5 Ni at 2.63 to 2.82 Å and 3 Ir (2 at 2.67 and 1 at 2.68 Å)", "B": "4 Ir at 2.04 to 2.20 Å and 3 Ni (1 at 2.07, 1 at 2.17 and 1 at 2.35 Å)"}, "lowest_mixture_of_other_formulas": [{"formula": "Ir2B", "space_group": "P2_1/m", "share_of_atoms": 0.5, "formation_energy_eV_per_atom": -0.202, "structure_is_from": "our own calculations"}, {"formula": "Ni2B", "space_group": "I4/mcm", "share_of_atoms": 0.5, "formation_energy_eV_per_atom": -0.288, "structure_is_from": "the Materials Project"}], "energy_above_that_mixture_meV_per_atom": 24}, "structure": {"cell": {"a": 8.402, "b": 9.746, "c": 6.524}, "sites": [["Ni", "16b", 0.0746, 0.1143, 0], ["Ir", "16b", 0.0272, 0.1356, 0.4266], ["B", "16b", 0.0483, 0.2217, 0.7108]], "relaxed_in": "r²SCAN", "before_relaxation": {"source": "a calculated one, made by putting other elements into a structure from the Materials Project or the Crystallography Open Database and relaxing it with the learned potential PET-OMat", "space_group": "Fdd2", "cell": {"a": 8.41, "b": 9.858, "c": 6.586}, "sites": [["Ni", "16b", 0.0761, 0.1158, 0], ["Ir", "16b", 0.0239, 0.1353, 0.4236], ["B", "16b", 0.0474, 0.2243, 0.7061]]}}, "notes_on_the_results": {"notes": ["The relaxed crystal is itself among the listed phases, one built by analogy with a form of IrPdB.", "The magnetic order is undecided, since the lowest states are too close to rank with confidence. DFT often gives a metal weak moments that the real one lacks, so this one's may not be real."]}, "run_times": {"relaxation_and_ground_state": ["r²SCAN single point, 3 runs (12 atoms): from 15 s (320 k-points, light settings) to 24 s (320 k-points, spin-polarised, light settings) on 4 vCPUs (AMD EPYC), summing to 55 s.", "r²SCAN single point, 4 runs (12 atoms, spin-polarised): from 17 s (320 k-points, light settings) to 39 s (720 k-points) on 16 vCPUs (AMD EPYC), summing to 1.9 min.", "r²SCAN relaxation (12 atoms, 288 k-points, spin-polarised, 7 steps): 33 s on 16 vCPUs (AMD EPYC).", "r²SCAN single point, 4 runs (spin-polarised, light settings): from 65 s (12 atoms, 320 k-points) to 7.8 min (24 atoms, 160 k-points) on 16 vCPUs (AMD EPYC), summing to 16 min.", "r²SCAN single point with band energies (12 atoms, 720 k-points, bands at 264 k-points, spin-polarised): 44 s on 16 vCPUs (AMD EPYC).", "r²SCAN single point with density of states (12 atoms, 189 k-points, 1,512-point k-mesh for the density of states, spin-polarised): 23 s on 16 vCPUs (AMD EPYC).", "r²SCAN+SOC single point with density of states (12 atoms, 189 k-points, 1,512-point k-mesh for the density of states): 93 s on 16 vCPUs (AMD EPYC).", "Together these used 5.6 vCPU-hours."]}}